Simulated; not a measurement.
{"formula": "KCuC2", "space_group": "P4_2/mmc", "property": "dielectric response", "method": {"name": "r²SCAN perturbation theory, at 0 K", "program": "dft", "known_error": "In our tests against measurements, in r²SCAN, electronic permittivities under 5, in transition metals' compounds, were typically 10% off (4 crystals), and static ones under 20 were 4% off (85, mostly measured at room temperature)."}, "notes": ["Our six compounds of Cu had electronic permittivities 15 to 38% too high.", "The indices and the reflectance, at normal incidence, hold well below the gap and above the vibrations, and the polarisability is by Clausius and Mossotti's relation. A single permittivity is a mean over directions, and the single index and the reflectance follow from the mean electronic permittivity. The principal indices are listed lowest first, and the birefringence is their spread.", "Tensors have x along a and y in the plane of a and b, and a Born tensor is that of the atom at its site's listed position, with a row for each direction of the field.", "The listed frequencies are harmonic, at Γ and transverse, with each degenerate set given once. Stability away from Γ wasn't calculated.", "The remaining notes are on the crystal's structure and ground state.", "In an intermetallic compound, boride, carbide or silicide of a transition metal, the gap in r²SCAN can be too wide as well as too narrow."], "caution": "Some of these results are doubtful; see the notes after them.", "values": {"static_permittivity": 6.45, "electronic_permittivity": 3.83, "ionic_permittivity": 2.62, "refractive_index": 1.96, "principal_refractive_indices": [1.699, 2.073, 2.073], "birefringence": 0.374, "reflectance_below_the_gap": 0.105, "electronic_polarisability_Å3_per_formula_unit": 10.4, "static_permittivity_tensor": [[7.16, 0, 0], [0, 7.16, 0], [0, 0, 5.04]], "electronic_permittivity_tensor": [[4.3, 0, 0], [0, 4.3, 0], [0, 0, 2.89]], "born_charges_e": [{"site": "K", "mean": 1.12, "tensor": [[1.13, 0, 0], [0, 1.13, 0], [0, 0, 1.11]]}, {"site": "Cu", "mean": -0.01, "tensor": [[0.1, 0, 0], [0, -0.58, 0], [0, 0, 0.44]]}, {"site": "C", "mean": -0.55, "tensor": [[-0.16, 0, 0], [0, -0.72, 0], [0, 0, -0.78]]}], "infrared_active_frequencies_cm-1": [48, 103, 104, 274, 299, 684], "permittivity_that_each_adds": [0.66, 0.45, 1.07, 0.26, 0.18, 0.0], "other_optical_frequencies_cm-1": [50, 80, 150, 298, 333, 333, 335, 2000, 2001], "highest_polar_longitudinal_frequency_cm-1": 684}, "measured": ["Measured: highest zone-centre phonon 1959 cm⁻¹ (powder, Raman)."], "structure": {"cell": {"a": 4.879, "c": 7.565}, "sites": [["K", "2e", 0, 0, 0.25], ["Cu", "2b", 0.5, 0.5, 0], ["C", "4k", 0.1276, 0.5, 0.5]], "relaxed_in": "r²SCAN", "starting_structure": "a measured one from the Crystallography Open Database"}, "ground_state": {"method": "r²SCAN", "program": "dft", "energy_above_hull_meV_per_atom": 261, "magnetic_order": "none"}, "notes_on_the_results": {"notes": ["The k-mesh may be coarse for the vibrations. It wasn't refined further, since a small error in their forces would change the static permittivity by under 4%.", "Of the 2.62 that the ions add to the mean permittivity, 1.07 comes from the vibration at 104 cm⁻¹ (kinetic energy 58% K and 38% Cu), 0.66 from that at 48 cm⁻¹ (66% Cu and 24% C) and 0.45 from that at 103 cm⁻¹ (67% K and 30% Cu). The polar vibrations' mean frequency, weighted by what each adds and taken over inverse squares, is 78 cm⁻¹.", "The lowest optical vibration's kinetic energy is 66% Cu and 24% C, and the highest one's 100% C.", "The structure's symmetry forbids piezoelectricity."]}, "run_times": {"this_property": ["r²SCAN DFPT Γ-point phonons, permittivity and Born charges with their ground state (8 atoms, 96 k-points, 320-point k-mesh for the density and further k-points of its own for the field's response): 34 s on 16 vCPUs (Intel Xeon)."]}}